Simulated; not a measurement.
{"subject": "Diffusion of one Hf adatom on bare NiSi(010), in the setting Pnma, whose b is the shortest axis", "series": ["Adatoms on bare NiSi(010), in the setting Pnma, whose b is the shortest axis, in which the adatom changes", "Hf adatoms on bare faces of compounds and semiconductors, in which the substrate changes"], "substrate": "The cell has Ni₄₀Si₄₀ and one adatom, in 10.18 × 11.09 Å at 90°, and is 22.1 Å high. The slab was cut from the bulk crystal, with 5 atomic layers. The lowest 2 are held at the bulk's places. Its lattice constants are r²SCAN+rVV10's. This five-layer slab takes a (1×2) distortion of up to 0.5 Å, which is calculated and not a measured one, and an adsorbate can change it. So a structure in which the slab's atoms have moved far can count some of that gain as binding. The clean slab was relaxed in each semilocal method, also from one random shake, which found nothing lower by over 0.02 eV.", "method": {"r²SCAN+rVV10": "Plane-wave PAW in the DFT code, with a cutoff of 510 eV (the middle of a smooth one), 3 × 3 k-points centred on Γ, Gaussian smearing of 0.15 eV extrapolated to zero, and a dipole correction. Sites and saddles were run without spin, unless a test of each found a lower magnetic state. Each site and saddle is converged to 0.03 eV/Å on DFT's own forces, and each saddle's DFT curvature along its path is negative or nearly zero, unless a doubt says otherwise. Forces had an SCF tolerance of 1e-6 eV an atom, which is looser than the default. Each energy had the default, and the program's search for lower electronic states.", "rev-vdW-DF2": "Converged in the same way in the same cell, with a cutoff of 420 eV. r²SCAN+rVV10's points didn't give its barriers, so it had a search of its own, from those paths.", "RPBE": "Converged in the same way in the same cell, with a cutoff of 420 eV. r²SCAN+rVV10's points didn't give its barriers, so it had a search of its own, from those paths.", "search": "The learned potential PET-OMat-S v1.0.0 and then PET-MAD-S v1.6.0, corrected to this case's 70 r²SCAN+rVV10 points, proposed the structures. From 25 unlike places it found 7 sites and traced 19 paths between sites. Exchange with the surface's atoms isn't covered. Every energy here is DFT's, but which sites a saddle joins, and the stability of each point in other directions, rest on that corrected potential.", "left_out": "The energies have no zero-point or thermal part, and no spin–orbit coupling. The cell is neutral, and the surface has no defects but those named."}, "known_errors": ["Against 87 measured barriers on flat faces, mostly of metals, r²SCAN+rVV10's median error is 26% (0.08 eV), more often too high than too low, which misses our mark of 20%. Between cases that share an adatom or a substrate and differ by over 0.1 eV, it has the right order in 169 of 186 pairs, with a mean error of 47% of the mean difference. The measurements have errors too, and those of different laboratories sometimes differ severalfold. Only 9 of them aren't on metals (Ge(001), Si(001), TiO2(110), graphene), and there the median error is 31% (0.09 eV), or 26% in PBEsol.", "Against 26 measured adsorption energies of metal atoms, nearly all on metals, r²SCAN+rVV10's median error is 26% (0.53 eV; always guessing the measured median gives 15%), and it binds too strongly in 21. That misses our mark of 10%.", "A harder search from other starts, begun on another potential, was made for 19 random cases of this sort (4 slower ones, on the less symmetric faces above all, had not ended, and may do worse). It changed 1 of 18 barriers by over 0.03 eV (+0.12 eV), and 3 more had a value in only one of the searches. Rearranged structures are only met by chance, and it met one over 0.1 eV below the usual search's lowest in 4 of those cases. In one its lowest site was 0.1 eV (3%) lower.", "Thicker or wider slabs of this sort weren't tried with an adatom."], "meanings": "An adsorption energy is from the clean slab and the free atom, and is negative where the atom binds. A barrier for hopping is the highest saddle on the lowest route that was found from the adatom's lowest site to a copy of it, less that site's energy. A structure counts as rearranged, and not as a site, if an atom of the slab has left its place, or if the adatom lies over 2 Å below where it would touch the slab from above (by covalent radii).", "doubts": ["Some of these results are doubtful; see the notes after them."], "energies_eV": {"barrier for hopping, in the easiest direction": {"r²SCAN+rVV10": 0.592, "rev-vdW-DF2": 1.703}, "adsorption energy": {"r²SCAN+rVV10": -7.149, "rev-vdW-DF2": -6.828, "RPBE": -6.26}, "adsorption energy in the rearranged structure": {"r²SCAN+rVV10": -7.601}}, "not_found": ["The barrier for hopping in the easiest direction isn't given in RPBE, as RPBE's lowest route has its top on a detour to a site that is about as low, from which the atom moves on over about 0.43 eV on the corrected potential. That route's top lies 0.91 eV above the site.", "r²SCAN+rVV10 has no barrier for hopping in any other direction, as the paths that were tried lead down into a rearranged structure.", "rev-vdW-DF2 has no barrier for hopping in any other direction, as the paths that were tried lead down into a rearranged structure.", "RPBE has no barrier for hopping in any other direction, as the paths that were tried lead down into a rearranged structure."], "agreement_between_methods": ["The barrier for hopping spans 1.111 eV among these 2 methods, or 97% of their mean size.", "The adsorption energy spans 0.889 eV among these 3 methods, or 13% of their mean size.", "They agree on the sign of each energy that more than one of them gives."], "routes_in_r²SCAN+rVV10": {"barrier for hopping, in the easiest direction": "On the corrected potential the route has 9 moves, of 0.1, 0.2, 0.5, 2.4, 0.7, 0.5, 2.4, 0.7 and 0.1 Å, and advances by (5.1, 0.0) Å. A move of under 0.3 Å is the surface's own rearrangement, such as a dimer's flip. At its highest saddle it is mostly the surface's atoms that move."}, "sites_and_saddles_in_r²SCAN+rVV10": {"lowest site": {"nearest_neighbours_A": "1 Si at 2.59, 1 Ni at 2.62, 1 Si at 2.62, 2 Si at 2.65, 1 Ni at 2.79, 1 Ni at 2.82, 1 Ni at 3.07", "height_over_the_clean_slab's_outermost_atom_A": 0.92, "most_displaced_atom_of_the_slab": "Ni, by 0.74 Å", "adatom's_Bader_charge_e": 1.46, "adatom's_Hirshfeld_moment_muB": 0.0, "change_in_the_work_function_eV": -0.48, "atoms_around_the_adatom_A": "Hf 0.00 0.00 0.00; Si -2.47 0.04 -0.78; Ni 1.06 2.29 -0.72; Si 0.23 -2.50 -0.76; Si 2.51 0.32 -0.76; Si -0.45 0.82 -2.48; Ni 1.11 -0.89 -2.40; Ni -1.43 2.22 -0.97; Ni -1.39 -1.45 -2.33; Si 2.04 2.47 -2.68"}, "saddle of the hop in the easiest direction": {"energy_over_the_lowest_site_eV": 0.592, "nearest_neighbours_A": "1 Ni at 2.55, 1 Si at 2.59, 1 Si at 2.62, 1 Si at 2.63, 1 Ni at 2.67, 1 Ni at 2.82, 1 Ni at 2.95", "height_over_the_clean_slab's_outermost_atom_A": 0.84, "most_displaced_atom_of_the_slab": "Ni, by 1.10 Å, with its neighbours 1 Si at 2.19, 1 Si at 2.26, 1 Si at 2.28, 1 Si at 2.45, 1 Ni at 2.53, 1 Si at 2.56, 1 Ni at 2.63 Å", "adatom's_Bader_charge_e": 1.48, "adatom's_Hirshfeld_moment_muB": 0.0, "change_in_the_work_function_eV": -0.52, "adatom's_rough_share_of_the_motion_along_the_path": 0.12, "atoms_around_the_adatom_A": "Hf 0.00 0.00 0.00; Ni 1.65 -1.75 -0.87; Si 0.88 2.36 -0.60; Si -2.43 -0.82 -0.52; Si 0.10 -1.01 -2.43; Ni -0.65 1.24 -2.28; Ni -0.80 -2.56 -0.86; Ni 1.82 0.62 -2.23; Si 3.48 -0.53 -0.96; Ni -0.87 3.84 -0.79; Ni -3.25 0.67 -2.27"}, "other site 1": {"energy_over_the_lowest_site_eV": 0.05, "nearest_neighbours_A": "1 Ni at 2.61, 2 Si at 2.62, 1 Ni at 2.62, 1 Ni at 2.73, 1 Si at 2.76, 1 Si at 2.77", "height_over_the_clean_slab's_outermost_atom_A": 0.74, "most_displaced_atom_of_the_slab": "Ni, by 1.29 Å, with its neighbours 1 Si at 2.21, 2 Si at 2.25, 1 Ni at 2.50, 1 Si at 2.57, 1 Si at 2.58, 1 Ni at 2.59, 1 Ni at 2.62 Å", "adatom's_Bader_charge_e": 1.49, "adatom's_Hirshfeld_moment_muB": 0.0, "change_in_the_work_function_eV": -0.34, "atoms_around_the_adatom_A": "Hf 0.00 0.00 0.00; Ni 0.96 2.31 -0.77; Si -2.48 0.66 -0.53; Ni 1.13 -0.12 -2.36; Si -0.66 -2.52 -0.33; Ni -1.38 -0.86 -2.19; Si -0.57 1.40 -2.31; Si 2.61 0.73 -0.58; Ni -1.49 2.82 -0.74; Si 1.73 -2.32 -2.04"}, "other site 2": {"energy_over_the_lowest_site_eV": 0.052, "nearest_neighbours_A": "1 Ni at 2.53, 1 Si at 2.59, 1 Si at 2.63, 1 Si at 2.64, 1 Ni at 2.68, 1 Ni at 2.76", "height_over_the_clean_slab's_outermost_atom_A": 0.92, "most_displaced_atom_of_the_slab": "Si, by 1.36 Å, with its neighbours 1 Ni at 2.30, 1 Ni at 2.35, 1 Si at 2.36, 1 Hf at 2.59 Å", "adatom's_Bader_charge_e": 1.48, "adatom's_Hirshfeld_moment_muB": 0.0, "change_in_the_work_function_eV": -0.42, "atoms_around_the_adatom_A": "Hf 0.00 0.00 0.00; Ni 1.74 1.59 -0.92; Si -2.45 -0.73 -0.43; Si 0.95 -2.35 -0.72; Si 0.14 0.89 -2.49; Ni -0.67 2.42 -0.94; Ni -0.73 -1.35 -2.29; Ni 1.79 -0.74 -2.37; Si 3.43 0.18 -0.84; Ni -3.20 1.42 -0.98; Ni -0.85 -3.71 -0.97; Si 1.09 3.82 -0.90"}, "rearranged structure": {"energy_over_the_lowest_site_eV": -0.452, "nearest_neighbours_A": "1 Ni at 2.61, 1 Ni at 2.69, 1 Si at 2.70, 2 Si at 2.72, 1 Si at 2.82, 1 Ni at 2.87, 1 Ni at 2.90, 1 Si at 2.92", "height_over_the_clean_slab's_outermost_atom_A": 0.35, "most_displaced_atom_of_the_slab": "Ni, by 3.56 Å, with its neighbours 1 Si at 2.20, 1 Si at 2.25, 1 Si at 2.34, 1 Ni at 2.41, 1 Ni at 2.50, 1 Ni at 2.55, 1 Ni at 2.65, 1 Hf at 2.69 Å", "adatom's_Bader_charge_e": 1.6, "adatom's_Hirshfeld_moment_muB": 0.0, "change_in_the_work_function_eV": -0.11, "atoms_around_the_adatom_A": "Hf 0.00 0.00 0.00; Ni -0.01 -1.56 -2.10; Ni 1.04 -2.48 -0.03; Si -1.69 -0.07 -2.10; Si -0.86 2.55 -0.35; Si 0.94 1.77 -1.84; Si 2.65 -0.94 0.25; Ni -2.59 1.16 -0.47; Ni 2.61 1.18 -0.41; Si -1.16 -2.68 -0.15; Si -3.16 -0.98 -0.25; Ni -0.02 0.55 -3.61; Ni 2.66 -2.20 -1.97; Ni -2.52 -2.26 -2.08; Si 3.50 -0.06 -2.01; Si 1.65 -0.98 -3.64"}}, "in_the_other_searches": {"rev-vdW-DF2": {"lowest site": {"nearest_neighbours_A": "1 Ni at 2.58, 1 Si at 2.60, 1 Si at 2.62, 2 Si at 2.68, 1 Ni at 2.79, 1 Ni at 2.81", "size_of_the_adatom's_moment_muB": 0.0}, "saddle of the easiest hop": {"nearest_neighbours_A": "2 Ni at 2.34, 1 Si at 2.67", "size_of_the_adatom's_moment_muB": 0.0}}, "RPBE": {"lowest site": {"nearest_neighbours_A": "1 Si at 2.61, 1 Ni at 2.61, 1 Si at 2.63, 1 Si at 2.69, 1 Si at 2.70, 1 Ni at 2.84, 1 Ni at 2.91, 1 Ni at 3.12", "size_of_the_adatom's_moment_muB": 0.0}, "saddle of the easiest hop": {"nearest_neighbours_A": "1 Ni at 2.57, 1 Si at 2.60, 1 Ni at 2.63, 1 Si at 2.70, 1 Ni at 2.72, 1 Si at 2.87", "size_of_the_adatom's_moment_muB": 0.0}}}, "clean_surface": {"work_function_eV": {"r²SCAN+rVV10": 4.83, "rev-vdW-DF2": 4.97, "RPBE": 4.65}, "top_layer's_d_band_centre_from_the_Fermi_level_eV": {"r²SCAN+rVV10": {"Ni": -1.93}}}, "free_atom": {"moment_muB": {"r²SCAN+rVV10": 2.0, "rev-vdW-DF2": 2.0, "RPBE": 2.0}}, "notes_on_the_results": {"doubts": ["r²SCAN+rVV10 converged on a lower minimum than the one given, which the search's last paths don't include, so it may have missed a lower site.", "rev-vdW-DF2 converged on a lower saddle than the one given, which the search's last paths don't include, so it may have missed a lower route.", "rev-vdW-DF2 converged on a lower minimum than the one given, which the search's last paths don't include, so it may have missed a lower site.", "RPBE converged on a lower minimum than the one given, which the search's last paths don't include, so it may have missed a lower site.", "The search met a structure in which the atom has gone beneath the surface, or displaced or reacted with its atoms, and which is 0.45 eV lower in r²SCAN+rVV10, 0.57 eV lower in rev-vdW-DF2 and 0.23 eV lower in RPBE. So any barriers are those of a metastable adatom, and the barrier to that structure, which wasn't calculated, may be lower.", "In r²SCAN+rVV10, rev-vdW-DF2 and RPBE a path between sites that is lower than the hop leads down into a rearranged structure, on the corrected potential. It wasn't counted as a hop, so the atom may well sink or react before it hops, and no rates are given."]}, "run_times": ["r²SCAN+rVV10 relaxation of a clean slab (80 atoms): 416 s on 16 vCPUs (AMD EPYC).", "search for sites and paths on the learned potential PET-OMat-S v1.0.0 (81 atoms): 473 s on 8 vCPUs (Intel Xeon).", "r²SCAN+rVV10 single points that steer the search in the DFT code, 13 runs (81 atoms): 9 to 20 s each on one H100.", "search for sites and paths on the learned potential PET-MAD-S v1.6.0, corrected to the DFT points so far, 19 runs (81 atoms): 336 to 3,955 s each on 8 vCPUs (AMD EPYC, Intel Xeon).", "r²SCAN+rVV10 points that settle a minimum, and its search for lower states, in the DFT code, 8 runs (81 atoms): 41 to 75 s each on one H100.", "r²SCAN+rVV10 points that settle a saddle, and its search for lower states, in the DFT code, 3 runs (81 atoms): 38 to 72 s each on one H100.", "search for sites and paths on the learned potential PET-MAD-S v1.6.0, corrected to the DFT points so far, 2 runs (81 atoms): 753 to 2,231 s each on 16 vCPUs (AMD EPYC, Intel Xeon).", "r²SCAN+rVV10 single point of a clean slab, with the search for lower states, in the DFT code (80 atoms): 361 s on 16 vCPUs (AMD EPYC).", "r²SCAN+rVV10 states of a free atom in the DFT code (1 atoms): 101 s on 8 vCPUs (AMD EPYC).", "rev-vdW-DF2 relaxation of a clean slab, 2 runs (80 atoms): 69 to 359 s each on 16 vCPUs (AMD EPYC).", "rev-vdW-DF2 single point of a clean slab, with the search for lower states, in the DFT code (80 atoms): 268 s on 16 vCPUs (AMD EPYC).", "rev-vdW-DF2 states of a free atom in the DFT code (1 atoms): 70 s on 8 vCPUs (Intel Xeon).", "rev-vdW-DF2 points that settle a minimum, and its search for lower states, in the DFT code, 8 runs (81 atoms): 32 to 58 s each on one H100.", "rev-vdW-DF2 points that settle a saddle, and its search for lower states, in the DFT code, 6 runs (81 atoms): 34 to 74 s each on one H100.", "rev-vdW-DF2 single points that steer the search in the DFT code, 7 runs (81 atoms): 9 to 24 s each on one H100.", "RPBE relaxation of a clean slab, 2 runs (80 atoms): 72 to 284 s each on 16 vCPUs (AMD EPYC).", "RPBE single point of a clean slab, with the search for lower states, in the DFT code (80 atoms): 242 s on 16 vCPUs (AMD EPYC).", "RPBE states of a free atom in the DFT code (1 atoms): 27 s on 8 vCPUs (AMD EPYC).", "RPBE points that settle a minimum, and its search for lower states, in the DFT code, 9 runs (81 atoms): 30 to 76 s each on one H100.", "RPBE points that settle a saddle, and its search for lower states, in the DFT code, 7 runs (81 atoms): 25 to 69 s each on one H100.", "RPBE single points that steer the search in the DFT code, 12 runs (81 atoms): 10 to 16 s each on one H100."]}